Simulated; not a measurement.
{"formula": "Rb3InNp2S6", "space_group": "C2/m", "property": "effective masses", "method": {"name": "r²SCAN+rVV10 without spin–orbit coupling or phonons, as the bare bands' conductivity masses, averaged over each edge's carriers at 300 K", "program": "The DFT code and BoltzTraP2 26.3.1", "known_error": "We have no test on magnets or on f bands, whose masses depend strongly on the functional."}, "notes": ["A carrier's mass is the harmonic mean over directions.", "The distance to the next band is the least at one k-point, among the states within 0.1 eV of the edge.", "A density-of-states mass is that of one band with both spins which would hold as many carriers.", "The moments are held in their order, which a real crystal may have lost at 300 K. Another order, even of nearly the same energy, can halve or double a heavy mass.", "Values are capped at 50 mₑ. A heavier mass is only rough, and the interpolation's noise can make it far too light.", "In reality an actinide's 5f bands are much changed by spin–orbit coupling and by correlation, which are left out, so the figures for any edge that is made of them are only a rough guide.", "Coordinates of k are in the reciprocal axes of the conventional cell.", "The remaining notes are on the crystal's structure and ground state.", "A partly filled 5f shell has several states in r²SCAN, and a calculation can end in one that is up to 0.1 eV per atom above the lowest, with another gap and another ranking of the magnetic orders.", "The ground state's moments on neptunium are the spins alone, without the orbital moments that spin–orbit coupling brings. The real moments on neptunium, and their order, may be quite different, or they may vanish.", "r²SCAN puts the filled 5f levels of neptunium too high and the empty ones too low, so the real gap may be much wider than r²SCAN's.", "With spin–orbit coupling a gap in r²SCAN+rVV10 is usually too narrow, so it needn't be nearer the real one than the gap without.", "r²SCAN+rVV10 can choose the wrong magnetic order, or give one to a crystal that really has none."], "caution": "Some of these results are doubtful; see the notes after them.", "values": {"electron_mass_mₑ": 0.34, "electron_masses_by_direction_mₑ": {"along b": 0.23, "along a": 0.23, "normal to the ab plane": "over 50"}, "electron_density_of_states_mass_mₑ": 0.99, "effective_density_of_conduction_states_at_300_K_per_cm3": 2.5e+19, "conduction_bottom_at": "near k = (0.66, 0, −0.54)", "distance_to_the_next_conduction_band_of_its_spin_eV": 0.88, "distance_to_the_conduction_bottom_of_the_other_spin_eV": 0.34, "hole_mass_mₑ": 2.0, "hole_masses_by_direction_mₑ": {"along a": 1.4, "along b": 1.4, "normal to the ab plane": 21}, "hole_density_of_states_mass_mₑ": 2.0, "effective_density_of_valence_states_at_300_K_per_cm3": 7.3e+19, "valence_top_at": "Γ", "distance_to_the_next_valence_band_of_its_spin_eV": 0.0, "distance_to_the_valence_top_of_the_other_spin_eV": 2.13}, "structure": {"cell": {"a": 7.114, "b": 12.322, "c": 7.938, "beta": 107.42}, "sites": [["Rb", "2a", 0, 0, 0], ["Rb", "4g", 0, 0.3319, 0], ["In", "2d", 0, 0.5, 0.5], ["Np", "4h", 0, 0.1665, 0.5], ["S", "4i", 0.2442, 0, 0.6938], ["S", "8j", 0.2755, 0.1601, 0.3071]], "relaxed_in": "r²SCAN+rVV10", "starting_structure": "a calculated one from the Alexandria database"}, "ground_state": {"method": "r²SCAN+rVV10", "program": "dft", "energy_above_hull_meV_per_atom": 50, "magnetic_order": "ferromagnetic", "kind_of_order_is_decided_in_this_method": false}, "notes_on_the_results": {"notes": ["Spin–orbit coupling, which is left out, takes much of r²SCAN+rVV10's gap, so the real masses may be far from these, and even several times lighter.", "Electrons, whose edge lies at a point near k = (0.66, 0, −0.54): 0.23 mₑ along b, 0.23 along a and 210 normal to the ab plane, with a harmonic mean of 0.34. Their density-of-states mass, that of one band with both spins which would hold as many carriers as all their valleys do, is 0.99 mₑ. At the edge's own wavevector, the next band of its spin lies 1.01 eV higher. Among the states within 0.1 eV of the edge, that vertical distance falls to about 0.88 eV. The other spin's edge lies about 0.34 eV higher.", "The gap of these bands, 0.26 eV, is well under HSE06's, 1.10, so a light band's mass is probably too light.", "The remaining notes are on the crystal's structure and ground state.", "The magnetic order is undecided, since the lowest states are too close to rank with confidence."]}, "run_times": {"this_property": ["r²SCAN+rVV10 single point with band energies, 7 runs (12 atoms, 192 k-points, spin-polarised): from 28 s (bands at 1 k-point) to 3.0 min (bands at 320 k-points) on 16 vCPUs, summing to 12 min.", "BoltzTraP2, band interpolation and Boltzmann transport (12 atoms, 5 bands, 693 irreducible k-points): 23 s on 4 vCPUs (AMD EPYC).", "Together these used 3.3 vCPU-hours."]}}